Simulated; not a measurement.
{"formula": "Ni14AlP", "space_group": "P4/mmm", "property": "relaxed structure and formation energy", "method": {"name": "r²SCAN", "program": "dft", "known_error": "On magnetic metals in our tests, it missed measured formation enthalpies by 0.08 eV per atom and volumes by 2% on average. Its competing phases and elements may have used any of our builds. Put on one zero, their energies agreed within 0.13 meV per atom in nine of ten, but about one magnetic run in fifty ended in another state."}, "notes": ["A learned potential took the relaxation's first steps, and DFT finished it. No distortion of lower symmetry was looked for, except any that an order of spins or orbitals brings, so the crystal may be unstable against one.", "The hull is built from a list of measured and predicted phases of these elements, in the same method. Most of those were relaxed by a learned potential and then loosely by DFT, which in a few left the potential's cell as it was.", "In our tests the cohesive energies of 22 transition metals missed by 0.4 eV per atom on average, and a compound carries its elements' errors in proportion.", "The states at the Fermi level are averaged over about 0.1 eV.", "A label such as Ni1 counts that element's sites, in the structure's order.", "The formation energy is relative to ferromagnetic fcc Ni, fcc Al and black P (measured enthalpies usually start from red P or else from white P, which lies higher).", "Our list of phases has no other structure of this formula, so none was compared.", "r²SCAN can give a metal moments that are too large, or that the real one lacks, and can choose the wrong order."], "structure": {"cell": {"a": 4.952, "c": 6.912}, "sites": [["Ni", "1a", 0, 0, 0], ["Ni", "1c", 0.5, 0.5, 0], ["Ni", "2e", 0, 0.5, 0.5], ["Ni", "2f", 0, 0.5, 0], ["Ni", "8r", 0.2532, 0.2532, 0.2503], ["Al", "1b", 0, 0, 0.5], ["P", "1d", 0.5, 0.5, 0.5]], "relaxed_in": "r²SCAN", "before_relaxation": {"source": "a calculated one from the Alexandria database", "space_group": "P4/mmm", "cell": {"a": 5.027, "c": 6.913}, "sites": [["Ni", "1a", 0, 0, 0], ["Ni", "1c", 0.5, 0.5, 0], ["Ni", "2e", 0, 0.5, 0.5], ["Ni", "2f", 0, 0.5, 0], ["Ni", "8r", 0.2538, 0.2538, 0.252], ["Al", "1b", 0, 0, 0.5], ["P", "1d", 0.5, 0.5, 0.5]]}}, "values": {"formation_energy_eV_per_atom": -0.141, "energy_above_hull_meV_per_atom": 93, "cohesive_energy_eV_per_atom": 4.65, "band_gap_eV": 0.0, "states_at_fermi_level_per_eV_per_atom": 1.17, "unenhanced_sommerfeld_coefficient_mJ_per_K2_per_mol_of_atoms": 2.75, "density_g_per_cm3": 8.62, "volume_Å3_per_atom": 10.59, "magnetic_order": "ferromagnetic", "kind_of_order_is_decided_in_this_method": true, "net_moment_μB_per_formula_unit": 7.78, "dimensions_of_bonding": 3, "is_polar": false, "nearest_neighbours_Å": {"Ni–Ni": 2.44, "Ni–P": 2.44, "Ni–Al": 2.47}, "neighbours": {"Ni1, Ni2 and Ni4": "12 Ni at 2.45 to 2.48 Å [cuboctahedron]", "Ni3": "8 Ni at 2.46 Å, 2 Al at 2.48 Å and 2 P at 2.48 Å", "Ni5": "1 P at 2.44 Å, 10 Ni at 2.44 to 2.51 Å and 1 Al at 2.47 Å", "Al": "12 Ni (8 at 2.47 and 4 at 2.48 Å) [cuboctahedron]", "P": "12 Ni (8 at 2.44 and 4 at 2.48 Å) [PNi₁₂ cuboctahedron]"}, "lowest_mixture_of_other_formulas": [{"formula": "Ni", "share_of_atoms": 0.562}, {"formula": "Ni5AlP", "space_group": "P4/mmm", "share_of_atoms": 0.438, "formation_energy_eV_per_atom": -0.535, "structure_is_by_analogy": true}], "energy_above_that_mixture_meV_per_atom": 93}, "run_times": {"relaxation_and_ground_state": ["The learned potential PET-OMat, first guess at the structure, which DFT may not use (16 atoms): 11 s on 4 vCPUs (AMD EPYC).", "r²SCAN single point, 11 runs (16 atoms): from 21 s (256 k-points, light settings) to 84 s (256 k-points, spin-polarised, light settings) on 4 vCPUs (Intel Xeon), summing to 11 min.", "r²SCAN single point, 4 runs (16 atoms): from 25 s (1,280 k-points) to 64 s (256 k-points, spin-polarised, light settings) on 16 vCPUs, summing to 2.8 min.", "r²SCAN relaxation, 3 runs (16 atoms, 216 k-points): from 11 s (7 steps) to 24 s (spin-polarised, 5 steps) on 16 vCPUs (Intel Xeon), summing to 57 s.", "r²SCAN single point with band energies (16 atoms, 1,280 k-points, bands at 144 k-points, spin-polarised): 82 s on 16 vCPUs (Intel Xeon).", "Together these used 2.1 vCPU-hours."]}}